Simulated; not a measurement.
{"formula": "Tl5Te2Br", "space_group": "I4/mcm", "property": "effective masses", "method": {"name": "r²SCAN+rVV10 without spin–orbit coupling or phonons, as the bare bands' conductivity masses, averaged over each edge's carriers at 300 K", "program": "The DFT code and BoltzTraP2 26.3.1"}, "notes": ["A carrier's mass is the harmonic mean over directions.", "The distance to the next band is the least at one k-point, among the states within 0.1 eV of the edge.", "Spin–orbit coupling on its heavy atoms can change the masses markedly.", "The remaining notes are on the crystal's structure and ground state.", "The ground state's two gaps alone don't show whether spin–orbit coupling has inverted the bands.", "With spin–orbit coupling a gap in r²SCAN+rVV10 is usually too narrow, unless the bands are inverted, so it needn't be nearer the real one than the gap without."], "caution": "Some of these results are doubtful; see the notes after them.", "structure": {"cell": {"a": 9.011, "c": 12.923}, "sites": [["Tl", "4c", 0, 0, 0], ["Tl", "16l", 0.1474, 0.6474, 0.1542], ["Te", "8h", 0.3437, 0.8437, 0], ["Br", "4a", 0, 0, 0.25]], "relaxed_in": "r²SCAN+rVV10", "starting_structure": "a calculated one from the Materials Project"}, "values": {"electron_mass_mₑ": 0.24, "electron_masses_by_direction_mₑ": {"in the ab plane": 0.26, "along c": 0.21}, "electron_density_of_states_mass_mₑ": 0.25, "effective_density_of_conduction_states_at_300_K_per_cm3": 3.1e+18, "conduction_bottom_at": "Γ", "distance_to_the_next_conduction_band_eV": 0.64, "hole_mass_mₑ": 0.24, "hole_masses_by_direction_mₑ": {"in the ab plane": 0.25, "along c": 0.23}, "hole_density_of_states_mass_mₑ": 0.23, "effective_density_of_valence_states_at_300_K_per_cm3": 2.7e+18, "valence_top_at": "Γ", "distance_to_the_next_valence_band_eV": 0.18}, "ground_state": {"method": "r²SCAN+rVV10", "program": "dft", "energy_above_hull_meV_per_atom": 0, "magnetic_order": "none"}, "notes_on_the_results": {"notes": ["Spin–orbit coupling may invert these bands, which would make these masses false.", "The remaining notes are on the crystal's structure and ground state.", "In r²SCAN+rVV10, a gap as narrow as this crystal's is often half the real one, or less."], "on_the_method": {"known_error": "Spin–orbit coupling takes much of this crystal's gap, so these masses can be far off, which our tests don't cover."}}, "run_times": {"this_property": ["r²SCAN+rVV10 single point with band energies, 6 runs (16 atoms, 75 k-points): from 9 s (bands at 18 k-points) to 45 s (bands at 320 k-points) on 16 vCPUs (AMD EPYC), summing to 2.5 min.", "BoltzTraP2, band interpolation and Boltzmann transport (16 atoms, 3 bands, 258 irreducible k-points): 5 s on 4 vCPUs (AMD EPYC).", "Together these used 40 vCPU-minutes."]}}